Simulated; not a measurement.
{"formula": "LaHfGe", "space_group": "I4/mmm", "property": "a calculation that gave no result", "of": {"calculation": "magnetocrystalline anisotropy", "settings": {"functional": "r2SCAN", "self-consistent": false}}, "method": {"name": "magnetocrystalline anisotropy, for the crystal as relaxed in r²SCAN", "program": "dft"}, "notes": ["The remaining notes are on the crystal's structure and ground state.", "r²SCAN can give a metal moments that are too large, or that the real one lacks, and can choose the wrong order."], "structure": {"cell": {"a": 4.277, "c": 16.809}, "sites": [["La", "4e", 0, 0, 0.1763], ["Hf", "4c", 0, 0.5, 0], ["Ge", "4e", 0, 0, 0.3845]], "relaxed_in": "r²SCAN", "starting_structure": "a calculated one from the Alexandria database"}, "ground_state": {"method": "r²SCAN", "program": "dft", "energy_above_hull_meV_per_atom": 64, "magnetic_order": "ferromagnetic"}, "notes_on_the_results": {"notes": ["The anisotropy is not settled, since the spins' response to spin–orbit coupling could not be solved."]}, "run_times": {"this_calculation": ["r²SCAN single point with force-theorem magnetic anisotropy, stopped by an error (6 atoms, 243 k-points, spin-polarised): 33 s on 16 vCPUs (Intel Xeon)."]}}